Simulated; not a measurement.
{"formula": "Ba4PbO5", "space_group": "I4", "property": "lattice thermal conductivity", "of": {"temperature_K": 300}, "method": {"name": "harmonic phonons by finite displacements in r²SCAN", "program": "Our DFT code for the forces and phonopy 4.13 for the interpolation, with our own scripts for the force constants and sums", "known_error": "In our tests of r²SCAN, 11 of 136 crystals with a measured structure had an imaginary mode, and in 7 crystals whose lowest mode was at 20i to 73i cm⁻¹, VASP's lay within 9 cm⁻¹ of it."}, "notes": ["Wavevectors q are in the reciprocal axes of the conventional cell.", "The vibrations are calculated without spin–orbit coupling, which can shift them with such heavy atoms.", "The remaining notes are on the crystal's structure and ground state.", "The gap in r²SCAN is typically 20 to 30% too narrow, by our tests."], "caution": "Some of these results are doubtful; see the notes after them.", "values": {"conductivity_W_per_m_K": null}, "structure": {"cell": {"a": 8.592, "c": 5.591}, "sites": [["Ba", "8c", 0.1034, 0.2981, 0], ["Pb", "2a", 0, 0, 0.4957], ["O", "2a", 0, 0, 0.1111], ["O", "8c", 0.0974, 0.3023, 0.4978]], "relaxed_in": "r²SCAN", "starting_structure": "a calculated one from the Alexandria database"}, "ground_state": {"method": "r²SCAN", "program": "our DFT code", "energy_above_hull_meV_per_atom": 33, "magnetic_order": "none"}, "notes_on_the_results": {"notes": ["No conductivity was calculated, since the Boltzmann equation needs every phonon to be real.", "There are imaginary modes at 4 of the 4 wavevectors that were calculated. The lowest calculated mode is 70i cm⁻¹ at q = (1/2, 1/2, 0). It has 53% of its kinetic energy on Pb and 38% on O, and moves the atoms mostly perpendicular to c. O moves furthest. So the crystal would distort at 0 K, unless zero-point motion prevents it. Heat can make such a structure stable, which harmonic phonons can't show."]}, "run_times": {"this_property": ["Our DFT code, r²SCAN single point, 17 runs (10 atoms, 128 k-points): 32 to 93 s each on 4 vCPUs (Intel Xeon), summing to 16 min.", "Our DFT code, r²SCAN single point, 55 runs (20 atoms, 64 k-points): 10 to 40 s each on 16 vCPUs, summing to 21 min.", "Our DFT code, r²SCAN DFPT permittivity and Born charges with their ground state (10 atoms, 45 k-points, further k-points of its own for the field's response): 31 s on 16 vCPUs (Intel Xeon).", "phonopy, phonon spectrum and thermal properties from given force constants (10 atoms): 5 s on 4 vCPUs (AMD EPYC).", "phonopy, phonon density of states from given force constants (10 atoms): 4 s on 4 vCPUs (AMD EPYC).", "Together these used 6.9 vCPU-hours."]}}